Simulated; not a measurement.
{"formula": "SbO2", "space_group": "Pna2_1", "property": "relaxed structure and ground state", "method": {"name": "PBEsol", "program": "VASP 6.6.1", "in_general": "The crystal is relaxed with density functional theory in VASP, a plane-wave PAW code, using PBEsol, a GGA functional, with spin. DFT starts from a learned potential's guess (PET-MAD or PET-OMat) where that lies near the starting structure, and from the starting structure too where the guess goes far. A few collinear magnetic orders are tried wherever a moment survives, and the relaxation keeps the starting symmetry unless such an order lowers it. All this is at 0 K, for perfectly ordered crystals, without zero-point energy, spin–orbit coupling, a Hubbard U or long-range dispersion forces. VASP gives the energies, forces and stresses, and our own optimiser moves the atoms and the cell, with the stress corrected for the finite cutoff.", "caveats": ["This is the usual orthorhombic Sb₂O₄. An early report has it as cubic."]}, "structure": {"cell": {"a": 5.477, "b": 4.843, "c": 11.805}, "sites": [["Sb", "4a", 0.0243, 0.0322, 0], ["Sb", "4a", 0.129, 0.5016, 0.248], ["O", "4a", 0.0767, 0.8033, 0.8074], ["O", "4a", 0.1502, 0.6665, 0.4062], ["O", "4a", 0.1555, 0.2991, 0.6881], ["O", "4a", 0.1834, 0.341, 0.0933]], "relaxed_in": "PBEsol", "starting_structure": "a measured one from the Crystallography Open Database", "before_relaxation": {"space_group": "Pna2_1", "cell": {"a": 5.434, "b": 4.809, "c": 11.779}, "sites": [["Sb", "4a", 0.0225, 0.0358, 0], ["Sb", "4a", 0.1273, 0.5008, 0.2483], ["O", "4a", 0.0822, 0.7979, 0.8052], ["O", "4a", 0.1482, 0.668, 0.4076], ["O", "4a", 0.1512, 0.2946, 0.6912], ["O", "4a", 0.1825, 0.3428, 0.0952]]}}, "values": {"volume_Å3_per_atom": 13.05, "density_g_per_cm3": 6.52, "formation_energy_eV_per_atom": -1.408, "band_gap_eV": 2.05, "least_direct_gap_eV": 2.07, "magnetic_order": "none"}, "measured": ["Measured at an unlisted temperature: a = 5.434 Å, b = 4.809 Å and c = 11.779 Å (Amador et al., Inorganic Chemistry, 1988; COD 9012516). The relaxed volume is 1.7% larger. In the measured cell, the relaxed fractional coordinates put every atom within 0.06 Å of its measured place."], "notes_on_the_results": {"notes": ["Relaxed SbO₂: space group Pna2_1, 24 atoms in the primitive cell, 13.05 Å³ per atom, 6.52 g/cm³", "Neighbours: Sb1 has 6 O (4 at 2.05 to 2.25, 1 at 2.55 and 1 at 2.91 Å) [1 more O at 3.05 Å]. Sb2 has 6 O at 1.97 to 2.03 Å [SbO₆ octahedron, angles 80 to 101°]. O1 has 3 Sb (1 at 1.99, 1 at 2.00 and 1 at 2.55 Å, the nearest two 134° apart). O2 has 3 Sb (1 at 2.03, 1 at 2.07 and 1 at 2.20 Å). O3 has 3 Sb (1 at 1.97, 1 at 1.99 and 1 at 2.91 Å, the nearest two 134° apart). O4 has 3 Sb (1 at 2.01, 1 at 2.05 and 1 at 2.25 Å). The shortest Sb–Sb distance is 3.46 Å.", "Formation energy: −1.408 eV per atom, from rhombohedral Sb (space group R-3m) and O₂ molecules.", "Magnetism: no moments survive from a start with parallel spins.", "Band gap (PBEsol): 2.05 eV, indirect, from Γ to a point near k = (0, 0, 0.27). At their nearest, the two edges' k-points lie 0.14 Å⁻¹ apart. The least direct gap is 2.07 eV, at a point near k = (0, 0, 0.22). Here k is in the reciprocal axes of the conventional cell."]}, "run_times": {"this_calculation": ["VASP, PBEsol single point, 2 runs (24 atoms): 2.3 min (18 k-points, spin-polarised, light settings) and 2.8 min (64 k-points) on 32 vCPUs (AMD EPYC).", "The learned potential PET-OMat, finite-difference Hessian to precondition DFT's relaxation (24 atoms): 10 s on 4 vCPUs (Intel Xeon).", "VASP, PBEsol relaxation (24 atoms, 18 k-points, 4 steps): 3.6 min on 32 vCPUs (AMD EPYC).", "VASP, PBEsol single point with band energies (24 atoms, 32 k-points, bands at 91 k-points): 6.5 min on 32 vCPUs (AMD EPYC).", "Together these used 8.1 vCPU-hours."]}}